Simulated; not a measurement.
{"formula": "FeC6H2O4N2·2H2O", "space_group": "P-1", "property": "phonon spectrum", "method": {"name": "harmonic phonons by finite displacements in r²SCAN+rVV10", "program": "The DFT code for the forces and phonopy 4.13 for the interpolation, with our own scripts for the force constants and sums", "known_error": "In our tests of r²SCAN on magnetic insulators, mostly with a U, the highest optical frequency at Γ, without any longitudinal shift, was typically 1% from the measured one and at worst 35% (17 crystals), and the entropy, which lacks the spins' part, up to 22% too low (4)."}, "notes": ["The force constants are from frozen waves at 8 distinct wavevectors, on a superlattice that is at least 9 Å across.", "The LO–TO splitting is from Born charges and ε∞ found by perturbation theory with PBEsol+U, on the crystal as relaxed in PBEsol+U, with a U of 3.5 eV on Fe, so the longitudinal modes and the highest frequency are less sure than the rest.", "The optical frequencies at Γ are without the shift of the longitudinal modes.", "The sums over the modes are given whether or not the crystal survives to each temperature, and leave out anharmonicity, thermal expansion and the spins' part.", "An instability between the calculated wavevectors could be missed, as could a weak one to a uniform strain.", "The Debye temperature is that of a Debye spectrum with the same mean frequency, and can lie far from the usual one, which rests on the sound waves.", "The dispersion's lines are in the reciprocal axes of the conventional cell, and run from Γ up to the wave that doubles the primitive cell. A point with * is interpolated, which is least sure for the lowest branches, and can make a real mode imaginary. At ζ = 0 the longitudinal modes have their shift for that direction. On a superlattice under 10 Å across, a low mode with * can be off by half or more, as one was in our test of HfVGe.", "Wavevectors q are in the reciprocal axes of the conventional cell.", "The remaining notes are on the crystal's structure and ground state.", "Without a U, the gap in r²SCAN+rVV10 of a compound with moments on an open d shell can be several times too narrow.", "r²SCAN+rVV10 can choose the wrong magnetic order, or give one to a crystal that really has none."], "caution": "Some of these results are doubtful; see the notes after them.", "structure": {"cell": {"a": 4.98, "b": 6.353, "c": 6.96, "alpha": 99.25, "beta": 103.41, "gamma": 111.9}, "sites": [["Fe", "1a", 0, 0, 0], ["C", "2i", 0.0964, 0.875, 0.3841], ["C", "2i", 0.1072, 0.8574, 0.5809], ["C", "2i", 0.2172, 0.7448, 0.2549], ["O", "2i", 0.1936, 0.7762, 0.0751], ["O", "2i", 0.3356, 0.6231, 0.328], ["O", "2i", 0.4326, 0.2899, 0.125], ["N", "2i", 0.0126, 0.9833, 0.6994], ["H", "2i", 0.2004, 0.7451, 0.6443], ["H", "2i", 0.4207, 0.6856, 0.9508], ["H", "2i", 0.4298, 0.4375, 0.1955]], "relaxed_in": "r²SCAN+rVV10", "starting_structure": "a measured one from the Crystallography Open Database"}, "values": {"has_imaginary_modes": false, "highest_frequency_cm-1": 3529, "optical_frequencies_at_gamma_cm-1": [114, 116, 140, 149, 158, 160, 173, 196, 198, 211, 230, 258, 280, 283, 306, 309, 343, 378, 413, 414, 509, 535, 550, 581, 636, 669, 692, 701, 714, 749, 774, 790, 822, 826, 892, 913, 925, 952, 965, 1054, 1172, 1208, 1272, 1303, 1327, 1341, 1397, 1480, 1490, 1512, 1561, 1597, 1654, 1657, 3166, 3172, 3201, 3202, 3445, 3451], "highest_longitudinal_frequency_at_gamma_cm-1": 3529, "frequencies_at_zone_boundary_cm-1": {"q = (0, 0, 1/2)": [36, 70, 77, 112, 121, 150, 157, 162, 177, 181, 184, 198, 220, 236, 236, 294, 299, 303, 332, 335, 376, 398, 409, 484, 529, 562, 577, 639, 678, 678, 704, 728, 736, 766, 769, 824, 858, 879, 911, 930, 950, 965, 1070, 1172, 1206, 1279, 1300, 1311, 1340, 1407, 1480, 1494, 1511, 1561, 1600, 1628, 1681, 3168, 3170, 3201, 3202, 3445, 3455], "q = (0, 1/2, 0)": [39, 54, 98, 110, 114, 119, 143, 149, 172, 181, 188, 201, 205, 222, 247, 277, 286, 310, 313, 362, 386, 412, 419, 511, 534, 553, 582, 631, 679, 691, 701, 728, 735, 776, 776, 822, 860, 880, 916, 928, 955, 961, 1053, 1172, 1210, 1271, 1303, 1331, 1334, 1400, 1480, 1492, 1514, 1562, 1607, 1635, 1691, 3169, 3197, 3201, 3227, 3447, 3452], "q = (0, 1/2, 1/2)": [54, 71, 77, 96, 117, 121, 158, 165, 178, 188, 188, 192, 218, 244, 273, 284, 285, 298, 331, 334, 370, 410, 415, 482, 534, 559, 571, 637, 670, 676, 704, 718, 765, 773, 784, 822, 827, 891, 920, 925, 953, 961, 1066, 1169, 1207, 1278, 1302, 1325, 1331, 1401, 1479, 1493, 1515, 1562, 1595, 1631, 1680, 3172, 3173, 3201, 3202, 3448, 3452], "q = (1/2, 0, 0)": [60, 68, 91, 103, 110, 117, 145, 158, 173, 176, 196, 203, 220, 240, 242, 271, 277, 300, 325, 359, 378, 404, 414, 512, 537, 553, 580, 650, 685, 694, 705, 731, 733, 772, 774, 825, 859, 881, 909, 927, 951, 966, 1053, 1169, 1210, 1272, 1305, 1328, 1339, 1400, 1477, 1490, 1516, 1566, 1603, 1644, 1660, 3171, 3173, 3200, 3202, 3447, 3472], "q = (1/2, 1/2, 1/2)": [61, 71, 100, 105, 114, 137, 152, 152, 175, 182, 193, 205, 214, 231, 240, 294, 298, 299, 336, 340, 376, 395, 409, 483, 529, 559, 574, 642, 671, 678, 715, 724, 745, 773, 780, 824, 858, 876, 901, 930, 952, 961, 1067, 1161, 1208, 1278, 1302, 1323, 1329, 1402, 1477, 1493, 1513, 1568, 1595, 1640, 1656, 3174, 3178, 3200, 3203, 3451, 3461], "q = (1/2, 1/2, 0)": [66, 69, 76, 85, 108, 133, 136, 152, 174, 177, 191, 206, 220, 225, 246, 273, 274, 324, 326, 353, 378, 404, 412, 512, 532, 551, 582, 654, 669, 692, 702, 714, 754, 783, 793, 820, 833, 896, 907, 927, 954, 960, 1053, 1170, 1211, 1271, 1306, 1332, 1335, 1400, 1480, 1491, 1514, 1571, 1607, 1647, 1674, 3177, 3180, 3200, 3204, 3456, 3459], "q = (1/2, 0, 1/2)": [66, 75, 86, 100, 104, 128, 150, 158, 178, 183, 198, 216, 219, 231, 275, 282, 286, 293, 332, 332, 368, 408, 411, 484, 534, 559, 570, 641, 663, 698, 708, 717, 748, 775, 778, 823, 829, 891, 908, 925, 950, 966, 1068, 1164, 1207, 1278, 1300, 1317, 1331, 1403, 1479, 1493, 1512, 1565, 1597, 1641, 1651, 3169, 3176, 3200, 3201, 3447, 3466]}, "dispersion_cm-1": {"(ζ, 0, 0)": {"ζ = 0": [0, 0, 0, 114, 116, 140, 149, 158, 160, 192, 196, 198, 211, 230, 258, 280, 297, 306, 309, 343, 388, 413, 416, 513, 538, 553, 581, 663, 669, 692, 701, 714, 749, 777, 790, 822, 830, 892, 913, 925, 953, 965, 1054, 1172, 1208, 1272, 1303, 1330, 1341, 1397, 1480, 1490, 1515, 1561, 1597, 1654, 1661, 3166, 3172, 3201, 3202, 3445, 3486], "ζ = 1/4*": [44, 51, 70, 106, 114, 125, 151, 161, 165, 171, 192, 201, 223, 231, 257, 275, 282, 303, 322, 349, 379, 410, 417, 512, 539, 552, 579, 655, 678, 694, 703, 720, 743, 774, 781, 823, 843, 889, 911, 926, 952, 965, 1053, 1171, 1208, 1272, 1304, 1329, 1341, 1398, 1478, 1490, 1516, 1563, 1599, 1652, 1659, 3168, 3173, 3201, 3202, 3446, 3480], "ζ = 1/2": [60, 68, 91, 103, 110, 117, 145, 158, 173, 176, 196, 203, 220, 240, 242, 271, 277, 300, 325, 359, 378, 404, 414, 512, 537, 553, 580, 650, 685, 694, 705, 731, 733, 772, 774, 825, 859, 881, 909, 927, 951, 966, 1053, 1169, 1210, 1272, 1305, 1328, 1339, 1400, 1477, 1490, 1516, 1566, 1603, 1644, 1660, 3171, 3173, 3200, 3202, 3447, 3472]}, "(0, ζ, 0)": {"ζ = 0": [0, 0, 0, 116, 118, 140, 149, 158, 163, 180, 196, 202, 211, 230, 266, 280, 289, 306, 309, 343, 384, 413, 414, 514, 539, 554, 581, 636, 669, 692, 701, 714, 749, 776, 790, 822, 830, 892, 913, 925, 952, 965, 1054, 1172, 1208, 1272, 1303, 1329, 1341, 1398, 1480, 1490, 1512, 1561, 1597, 1654, 1683, 3166, 3197, 3202, 3260, 3445, 3453], "ζ = 1/4*": [31, 35, 68, 106, 121, 129, 141, 164, 173, 178, 185, 202, 209, 223, 266, 278, 282, 306, 320, 344, 385, 411, 417, 513, 539, 554, 580, 634, 675, 692, 701, 716, 750, 775, 778, 821, 846, 888, 914, 927, 953, 963, 1054, 1172, 1209, 1272, 1303, 1330, 1338, 1399, 1480, 1491, 1513, 1562, 1601, 1644, 1688, 3167, 3197, 3201, 3244, 3446, 3453], "ζ = 1/2": [39, 54, 98, 110, 114, 119, 143, 149, 172, 181, 188, 201, 205, 222, 247, 277, 286, 310, 313, 362, 386, 412, 419, 511, 534, 553, 582, 631, 679, 691, 701, 728, 735, 776, 776, 822, 860, 880, 916, 928, 955, 961, 1053, 1172, 1210, 1271, 1303, 1331, 1334, 1400, 1480, 1492, 1514, 1562, 1607, 1635, 1691, 3169, 3197, 3201, 3227, 3447, 3452]}, "(0, 0, ζ)": {"ζ = 0": [0, 0, 0, 114, 116, 140, 152, 158, 160, 181, 196, 199, 211, 230, 259, 280, 284, 306, 324, 343, 380, 413, 414, 509, 535, 550, 581, 644, 669, 692, 701, 714, 758, 775, 790, 822, 831, 892, 913, 925, 952, 965, 1060, 1172, 1209, 1273, 1303, 1341, 1351, 1407, 1480, 1490, 1514, 1561, 1597, 1654, 1664, 3166, 3177, 3202, 3206, 3445, 3474], "ζ = 1/4*": [19, 47, 94, 104, 120, 135, 148, 155, 168, 177, 192, 200, 223, 228, 250, 283, 292, 310, 325, 336, 380, 406, 412, 497, 532, 556, 579, 642, 673, 686, 702, 718, 750, 771, 776, 823, 846, 887, 912, 927, 951, 965, 1064, 1172, 1208, 1276, 1303, 1324, 1346, 1407, 1480, 1492, 1512, 1561, 1598, 1638, 1675, 3166, 3175, 3201, 3204, 3445, 3465], "ζ = 1/2": [36, 70, 77, 112, 121, 150, 157, 162, 177, 181, 184, 198, 220, 236, 236, 294, 299, 303, 332, 335, 376, 398, 409, 484, 529, 562, 577, 639, 678, 678, 704, 728, 736, 766, 769, 824, 858, 879, 911, 930, 950, 965, 1070, 1172, 1206, 1279, 1300, 1311, 1340, 1407, 1480, 1494, 1511, 1561, 1600, 1628, 1681, 3168, 3170, 3201, 3202, 3445, 3455]}}, "density_of_states": {"bin_width_cm-1": 200, "percent_of_modes": [18, 16, 9, 13, 11, 3, 8, 8, 4, 0, 0, 0, 0, 0, 0, 3, 3, 3]}, "mean_frequency_cm-1": 951, "mean_frequency_by_element_cm-1": {"Fe": 200, "C": 914, "O": 468, "N": 730, "H": 1671}, "debye_temperature_of_the_mean_frequency_K": 1825, "widest_gap_cm-1": 1459, "branch_groups": [{"branches": 23, "range_cm-1": [0, 421], "kinetic_energy_percent": {"O": 54, "C": 20, "Fe": 13}}, {"branches": 1, "range_cm-1": [482, 518], "kinetic_energy_percent": {"N": 56, "C": 36}}, {"branches": 1, "range_cm-1": [528, 541], "kinetic_energy_percent": {"O": 62, "C": 25, "N": 10}}, {"branches": 1, "range_cm-1": [549, 562], "kinetic_energy_percent": {"O": 54, "C": 24, "N": 19}}, {"branches": 1, "range_cm-1": [570, 582], "kinetic_energy_percent": {"O": 45, "C": 27, "N": 19}}, {"branches": 8, "range_cm-1": [631, 793], "kinetic_energy_percent": {"H": 48, "C": 29, "N": 12, "O": 11}}, {"branches": 2, "range_cm-1": [820, 862], "kinetic_energy_percent": {"C": 52, "O": 28, "H": 14}}, {"branches": 3, "range_cm-1": [876, 931], "kinetic_energy_percent": {"H": 62, "O": 17, "C": 14}}, {"branches": 2, "range_cm-1": [949, 966], "kinetic_energy_percent": {"H": 66, "C": 33}}, {"branches": 1, "range_cm-1": [1053, 1070], "kinetic_energy_percent": {"N": 46, "C": 27, "H": 25}}, {"branches": 1, "range_cm-1": [1161, 1172], "kinetic_energy_percent": {"C": 68, "O": 17, "N": 13}}, {"branches": 1, "range_cm-1": [1206, 1211], "kinetic_energy_percent": {"C": 55, "H": 24, "O": 19}}, {"branches": 1, "range_cm-1": [1271, 1279], "kinetic_energy_percent": {"N": 55, "C": 39}}, {"branches": 3, "range_cm-1": [1300, 1356], "kinetic_energy_percent": {"C": 53, "H": 26, "O": 16}}, {"branches": 1, "range_cm-1": [1397, 1409], "kinetic_energy_percent": {"C": 71, "N": 11}}, {"branches": 1, "range_cm-1": [1477, 1481], "kinetic_energy_percent": {"C": 53, "N": 40}}, {"branches": 1, "range_cm-1": [1490, 1494], "kinetic_energy_percent": {"C": 57, "H": 38}}, {"branches": 1, "range_cm-1": [1510, 1516], "kinetic_energy_percent": {"H": 80, "C": 10}}, {"branches": 1, "range_cm-1": [1561, 1571], "kinetic_energy_percent": {"H": 93}}, {"branches": 1, "range_cm-1": [1594, 1607], "kinetic_energy_percent": {"C": 78, "H": 11}}, {"branches": 2, "range_cm-1": [1626, 1705], "kinetic_energy_percent": {"C": 68, "O": 25}}, {"branches": 4, "range_cm-1": [3164, 3260], "kinetic_energy_percent": {"H": 93}}, {"branches": 2, "range_cm-1": [3445, 3529], "kinetic_energy_percent": {"H": 93}}], "zero_point_energy_meV_per_atom": 176.9, "vibrational_free_energy_meV_per_atom": {"50 K": 177, "100 K": 176, "200 K": 170, "298 K": 160, "600 K": 107, "1000 K": -4}, "vibrational_entropy_J_per_K_mol_atoms": {"50 K": 1.0, "100 K": 3.2, "200 K": 7.7, "298 K": 11.6, "600 K": 21.7, "1000 K": 31.4}, "isochoric_heat_capacity_J_per_K_mol_atoms": {"50 K": 1.9, "100 K": 4.6, "200 K": 8.5, "298 K": 11.4, "600 K": 17.2, "1000 K": 20.6}, "isochoric_specific_heat_at_298_K_J_per_g_K": 0.931, "mean_on_site_force_constant_N_per_m": {"Fe": 181, "C": 810, "O": 460, "N": 600, "H": 241}, "rms_displacement_along_one_axis_at_298_K_Å": {"Fe": 0.123, "C": 0.118, "O": 0.144, "N": 0.118, "H": 0.182}, "rms_displacement_along_one_axis_at_0_K_Å": {"Fe": 0.049, "C": 0.059, "O": 0.07, "N": 0.058, "H": 0.134}, "rms_displacement_by_axis_at_298_K_Å": {"Fe": {"a": 0.132, "b": 0.118, "c": 0.09}, "C": {"a": 0.122, "b": 0.107, "c": 0.092}, "O": {"a": 0.143, "b": 0.129, "c": 0.125}, "N": {"a": 0.125, "b": 0.111, "c": 0.081}, "H": {"a": 0.183, "b": 0.169, "c": 0.162}}}, "ground_state": {"method": "r²SCAN+rVV10", "program": "dft", "energy_above_hull_meV_per_atom": 147, "magnetic_order": "antiferromagnetic"}, "notes_on_the_results": {"notes": ["The zone's boundary is listed only where a wave doubles the cell. The softest mode there has 43% of its kinetic energy on O and 38% on Fe.", "The displacements are rough, since they rest on long waves that slide layers, chains or molecules past one another.", "The forces are those of its calculated antiferromagnetic order at 0 K.", "The remaining notes are on the crystal's structure and ground state.", "Its volume ends 8% smaller than in the measured structure from which it began. The calculation leaves out thermal and zero-point expansion."]}, "run_times": {"this_property": ["r²SCAN+rVV10 single point, 298 runs (spin-polarised): from 39 s (42 atoms, 192 k-points) to 6.5 min (84 atoms, 96 k-points) on 16 vCPUs, summing to 7.1 h.", "PBEsol+U single point, 2 runs (42 atoms, 36 k-points, spin-polarised): 11 to 12 s each on 16 vCPUs (AMD EPYC).", "PBEsol+U search for the lowest filling of the orbitals (42 atoms, 8 k-points, spin-polarised, light settings): 27 s on 4 vCPUs (AMD EPYC).", "PBEsol+U relaxation, 3 runs (42 atoms, spin-polarised): from 30 s (48 k-points, 2 steps) to 3.2 min (48 k-points, 29 steps) on 16 vCPUs (AMD EPYC), summing to 4.4 min.", "PBEsol+U single point with band energies, 3 runs (42 atoms, 96 k-points, spin-polarised): from 29 s (bands at 30 k-points) to 53 s (bands at 117 k-points) on 16 vCPUs (AMD EPYC), summing to 1.9 min.", "PBEsol+U DFPT permittivity and Born charges with their ground state (42 atoms, 60 k-points, further k-points of its own for the field's response, spin-polarised): 3.0 min on 16 vCPUs (AMD EPYC).", "phonopy, phonon spectrum and thermal properties from given force constants (21 atoms): 12 s on 4 vCPUs (AMD EPYC).", "phonopy, phonon density of states from given force constants (21 atoms): 5 s on 4 vCPUs (AMD EPYC).", "phonopy, phonon dispersion from given force constants (21 atoms): 2 s on 4 vCPUs (AMD EPYC).", "Together these used 117 vCPU-hours."]}}